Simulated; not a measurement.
{"series": "recombinative desorption, as the cover of the other sites changes (reaction: Cl* + H* → HCl(g); crystal: Si₀.₂₅Ge₀.₇₅; face: (001)-2×1; at neighbouring atoms of two dimers in one row (Si–Cl and Si–H))", "what_changes": "the cover of the other sites", "about": "These values are gathered from the members' own records, and the series may have further members that aren't given here. A pair of members is compared in the methods that have both. The methods disagree on it if two put it in opposite orders, each by more than any stated margin, and it's otherwise too close to tell if one is within that margin. Signs are counted likewise. A percentage is null where the mean size is within the margin. Agreement between methods doesn't show that they're right.", "quantities": [{"quantity": "the barrier from the lowest earlier minimum on the surface to the saddle, in eV", "methods_and_checks": ["Plane-wave PAW DFT on slabs in the DFT code, with no zero-point terms. A learned potential proposed the structures, r²SCAN+rVV10 converged them, and any other method is a single point on those. This sort of step missed our check against measurements. Against 6 measured barriers to the desorption of H₂ from Si, Ge and diamond, and of HCl and HBr from Ge, with zero-point terms added and the lowest of our mechanisms for each, r²SCAN+rVV10 was off by 0.33 eV on average (15% of their mean size), and too high in 4. On the same structures the error was 0.34 eV (15%) in HSE06-D3(BJ), 0.43 eV (19%) in rev-vdW-DF2, 0.49 eV (21%) in RPBE. Of 8 differences over 0.3 eV between those cases, r²SCAN+rVV10 had the right sign in 8, and was off by 0.63 eV (39%) on average. Most of the references rest on desorption peaks with an assumed prefactor, and are uncertain by about 15%. The largest misses, on diamond, are each for one mechanism. RPBE has no dispersion term, so can put a state that dispersion binds, as it does a large adsorbed molecule, far too high. The methods' agreement is therefore also counted without it."], "members": [{"member": "H", "note": "Its own record lists a doubt.", "r²SCAN+rVV10": 3.03, "HSE06-D3(BJ)": 3.01, "rev-vdW-DF2": 2.75, "RPBE": 2.72}, {"member": "none", "note": "Its own record lists a doubt. Its saddle is very loose, or another motion's.", "r²SCAN+rVV10": 2.39, "HSE06-D3(BJ)": 2.27, "rev-vdW-DF2": 2.16, "RPBE": 2.13}], "agreement": {"margin": 0.03, "all methods but RPBE": {"on_each_member's_sign": {"agree": 2, "disagree": 0}, "on_each_pair's_order": {"agree": 1, "disagree": 0}}, "all methods": {"on_each_member's_sign": {"agree": 2, "disagree": 0}, "on_each_pair's_order": {"agree": 1, "disagree": 0}}, "HSE06-D3(BJ) against r²SCAN+rVV10": {"on_each_member's_sign": {"agree": 2, "disagree": 0}, "on_each_pair's_order": {"agree": 1, "disagree": 0}, "mean_difference": -0.07, "mean_absolute_difference_as_percent_of_the_mean_size": 2.6, "mean_absolute_difference_in_changes_between_members_as_percent_of_their_mean_size": 15.6}, "rev-vdW-DF2 against r²SCAN+rVV10": {"on_each_member's_sign": {"agree": 2, "disagree": 0}, "on_each_pair's_order": {"agree": 1, "disagree": 0}, "mean_difference": -0.255, "mean_absolute_difference_as_percent_of_the_mean_size": 9.4, "mean_absolute_difference_in_changes_between_members_as_percent_of_their_mean_size": 7.8}, "RPBE against r²SCAN+rVV10": {"on_each_member's_sign": {"agree": 2, "disagree": 0}, "on_each_pair's_order": {"agree": 1, "disagree": 0}, "mean_difference": -0.285, "mean_absolute_difference_as_percent_of_the_mean_size": 10.5, "mean_absolute_difference_in_changes_between_members_as_percent_of_their_mean_size": 7.8}}}, {"quantity": "the largest rise on the whole way from the reactants to the products, any desorption included, in eV", "methods_and_checks": ["Plane-wave PAW DFT on slabs in the DFT code, with no zero-point terms. A learned potential proposed the structures, r²SCAN+rVV10 converged them, and any other method is a single point on those. This sort of step missed our check against measurements. Against 6 measured barriers to the desorption of H₂ from Si, Ge and diamond, and of HCl and HBr from Ge, with zero-point terms added and the lowest of our mechanisms for each, r²SCAN+rVV10 was off by 0.33 eV on average (15% of their mean size), and too high in 4. On the same structures the error was 0.34 eV (15%) in HSE06-D3(BJ), 0.43 eV (19%) in rev-vdW-DF2, 0.49 eV (21%) in RPBE. Of 8 differences over 0.3 eV between those cases, r²SCAN+rVV10 had the right sign in 8, and was off by 0.63 eV (39%) on average. Most of the references rest on desorption peaks with an assumed prefactor, and are uncertain by about 15%. The largest misses, on diamond, are each for one mechanism. RPBE has no dispersion term, so can put a state that dispersion binds, as it does a large adsorbed molecule, far too high. The methods' agreement is therefore also counted without it."], "members": [{"member": "H", "note": "Its own record lists a doubt.", "r²SCAN+rVV10": 3.19, "HSE06-D3(BJ)": 3.19, "rev-vdW-DF2": 3.09, "RPBE": 2.77}, {"member": "none", "note": "Its own record lists a doubt.", "r²SCAN+rVV10": 2.7, "HSE06-D3(BJ)": 2.59, "rev-vdW-DF2": 2.41, "RPBE": 2.13}], "agreement": {"margin": 0.03, "all methods but RPBE": {"on_each_member's_sign": {"agree": 2, "disagree": 0}, "on_each_pair's_order": {"agree": 1, "disagree": 0}}, "all methods": {"on_each_member's_sign": {"agree": 2, "disagree": 0}, "on_each_pair's_order": {"agree": 1, "disagree": 0}}, "HSE06-D3(BJ) against r²SCAN+rVV10": {"on_each_member's_sign": {"agree": 2, "disagree": 0}, "on_each_pair's_order": {"agree": 1, "disagree": 0}, "mean_difference": -0.055, "mean_absolute_difference_as_percent_of_the_mean_size": 1.9, "mean_absolute_difference_in_changes_between_members_as_percent_of_their_mean_size": 22.4}, "rev-vdW-DF2 against r²SCAN+rVV10": {"on_each_member's_sign": {"agree": 2, "disagree": 0}, "on_each_pair's_order": {"agree": 1, "disagree": 0}, "mean_difference": -0.195, "mean_absolute_difference_as_percent_of_the_mean_size": 6.6, "mean_absolute_difference_in_changes_between_members_as_percent_of_their_mean_size": 38.8}, "RPBE against r²SCAN+rVV10": {"on_each_member's_sign": {"agree": 2, "disagree": 0}, "on_each_pair's_order": {"agree": 1, "disagree": 0}, "mean_difference": -0.495, "mean_absolute_difference_as_percent_of_the_mean_size": 16.8, "mean_absolute_difference_in_changes_between_members_as_percent_of_their_mean_size": 30.6}}}, {"quantity": "the reaction energy, in eV", "methods_and_checks": ["Plane-wave PAW DFT on slabs in the DFT code, with no zero-point terms. A learned potential proposed the structures, r²SCAN+rVV10 converged them, and any other method is a single point on those. This sort of step missed our check against measurements. Against 6 measured barriers to the desorption of H₂ from Si, Ge and diamond, and of HCl and HBr from Ge, with zero-point terms added and the lowest of our mechanisms for each, r²SCAN+rVV10 was off by 0.33 eV on average (15% of their mean size), and too high in 4. On the same structures the error was 0.34 eV (15%) in HSE06-D3(BJ), 0.43 eV (19%) in rev-vdW-DF2, 0.49 eV (21%) in RPBE. Of 8 differences over 0.3 eV between those cases, r²SCAN+rVV10 had the right sign in 8, and was off by 0.63 eV (39%) on average. Most of the references rest on desorption peaks with an assumed prefactor, and are uncertain by about 15%. The largest misses, on diamond, are each for one mechanism. RPBE has no dispersion term, so can put a state that dispersion binds, as it does a large adsorbed molecule, far too high. The methods' agreement is therefore also counted without it."], "members": [{"member": "H", "note": "Its own record lists a doubt.", "r²SCAN+rVV10": 3.19, "HSE06-D3(BJ)": 3.19, "rev-vdW-DF2": 3.09, "RPBE": 2.77}, {"member": "none", "note": "Its own record lists a doubt.", "r²SCAN+rVV10": 2.7, "HSE06-D3(BJ)": 2.59, "rev-vdW-DF2": 2.41, "RPBE": 2.08}], "agreement": {"margin": 0.03, "all methods but RPBE": {"on_each_member's_sign": {"agree": 2, "disagree": 0}, "on_each_pair's_order": {"agree": 1, "disagree": 0}}, "all methods": {"on_each_member's_sign": {"agree": 2, "disagree": 0}, "on_each_pair's_order": {"agree": 1, "disagree": 0}}, "HSE06-D3(BJ) against r²SCAN+rVV10": {"on_each_member's_sign": {"agree": 2, "disagree": 0}, "on_each_pair's_order": {"agree": 1, "disagree": 0}, "mean_difference": -0.055, "mean_absolute_difference_as_percent_of_the_mean_size": 1.9, "mean_absolute_difference_in_changes_between_members_as_percent_of_their_mean_size": 22.4}, "rev-vdW-DF2 against r²SCAN+rVV10": {"on_each_member's_sign": {"agree": 2, "disagree": 0}, "on_each_pair's_order": {"agree": 1, "disagree": 0}, "mean_difference": -0.195, "mean_absolute_difference_as_percent_of_the_mean_size": 6.6, "mean_absolute_difference_in_changes_between_members_as_percent_of_their_mean_size": 38.8}, "RPBE against r²SCAN+rVV10": {"on_each_member's_sign": {"agree": 2, "disagree": 0}, "on_each_pair's_order": {"agree": 1, "disagree": 0}, "mean_difference": -0.52, "mean_absolute_difference_as_percent_of_the_mean_size": 17.7, "mean_absolute_difference_in_changes_between_members_as_percent_of_their_mean_size": 40.8}}}]}